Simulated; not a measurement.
{"material": "amorphous Al₅₂Ti₃₉Ba₉ oxide", "family": "amorphous high-κ oxides", "design": {"base": "Al", "second": "Ti", "second_percent": 39, "third": "Ba", "third_percent": 9, "fourth": null, "fourth_percent": 0, "nitrogen": 0}, "nominal_atomic_percent": {"Al": 19.62, "Ba": 3.4, "O": 62.26, "Ti": 14.72}, "method": "One cell of this glass, which learned potentials quenched from the melt and DFT then relaxed. One cell's values scatter about the glass's. Springs kept the hot anions from pairing. So fast a quench leaves more disorder than a real glass has, and the composition may really crystallise or unmix. VASP then calculated the cells in r²SCAN+rVV10 at one k-point, without spin. A cell counts as relaxed if no force is over 0.15 eV/Å. A learned potential proposes how the ions follow a strain or a field, and directions in which it slides are pinned. That can leave one cell's modulus a fifth too high. The moduli are Voigt's averages, an upper bound. Neighbours are counted within 1.32 times the cation's usual distance to its three nearest anions, and their means are over the cations. The mean bond length averages each kind of bond's median. The formation energy is from the elements' crystals and molecules, whose runs had their own cutoff and k-meshes, with no correction. The electrons' responses are plain r²SCAN's. The spectrum is of independent electrons on a finer mesh, with the empty bands raised by HSE06's shift. Tauc's line is fitted where α is 30,000 to 200,000 per cm, and no gap is given where it ends well below the cells' lowest transitions. The index is at 633 nm, from ε∞ in a finite field, with that spectrum's dispersion.", "check_against_measurements": {"summary": "Against measurements on dense films and bulk glasses of oxides and oxynitrides, this method's mean error, and its root-mean-square error in a change, were: density 1% low and 5% (45 cases); Young's modulus 18% low and 21% (29 cases); index 1% high and 3% (34 cases); dielectric constant κ 3% low and 37% (76 cases); Tauc gap 13% low and 23% (31 cases, and 1 with no value). Over amorphous materials of all sorts, they were 1% high and 2% for 50 bond lengths, and 1% high and 13% for 53 coordination numbers. No formation energy or thermal conductivity was compared.", "properties": {"density": {"bar": "met", "least_change_taken_as_resolved": "12%"}, "Young's modulus": {"bar": "missed, with an error in a change of 21% (23% among films), against a bar of 11% and 64% for predicting no change", "least_change_taken_as_resolved": "26%"}, "refractive index": {"bar": "missed, with an error in a change of 4.1% among films, against a bar of 3.5% and 19% for predicting no change", "least_change_taken_as_resolved": "7%"}, "dielectric constant κ": {"bar": "missed, with an error in a change of 37% (45% among films), against a bar of 15% and 90% for predicting no change", "least_change_taken_as_resolved": "57%"}, "Tauc gap": {"bar": "missed, with an error in a change of 23%, against a bar of 9% and 39% for predicting no change", "least_change_taken_as_resolved": "26%"}, "mean bond length": {"bar": "missed, with an error in a change of 2.7% among films, against a bar of 2% and 22% for predicting no change", "least_change_taken_as_resolved": "4%"}, "mean coordination number": {"bar": "missed, with an error in a change of 13% (15% among films), against a bar of 10% and 69% for predicting no change", "least_change_taken_as_resolved": "17%"}}}, "atoms_in_the_cell": {"Al": 20, "Ba": 4, "O": 64, "Ti": 15}, "density_g_per_cm3": 3.651, "youngs_modulus_gpa": 103.961, "mean_coordination": 5.0, "mean_bond_length_angstrom": 2.01, "formation_energy_ev_per_atom": -3.283, "static_dielectric_constant": 12.445, "refractive_index": 1.913, "tauc_gap_ev": 4.292, "bulk_modulus_gpa": 91.317, "shear_modulus_gpa": 39.672, "electronic_dielectric_constant": 3.529, "hse06_gap_between_levels_at_gamma_ev": 4.328, "failures": [], "structure_from_the_learned_potential": {"cubic_cell_side_angstrom": 10.886, "positions_angstrom": {"Al": [[1.68, 4.535, 8.841], [9.656, 5.28, 7.571], [10.056, 7.938, 4.124], [2.764, 9.363, 7.797], [0.741, 1.522, 10.05], [10.195, 3.062, 2.345], [6.232, 3.86, 5.354], [0.844, 7.144, 9.269], [3.425, 0.965, 1.489], [0.014, 3.17, 5.477], [0.198, 0.094, 6.971], [7.332, 9.383, 10.244], [2.039, 3.154, 0.731], [5.68, 8.158, 8.023], [2.948, 4.437, 5.89], [1.446, 9.099, 4.926], [10.14, 0.554, 4.239], [0.095, 8.513, 1.225], [4.385, 10.246, 10.01], [4.027, 7.583, 5.516]], "Ba": [[8.682, 2.058, 8.448], [1.654, 5.743, 3.217], [8.723, 6.114, 0.187], [4.412, 1.943, 7.576]], "O": [[6.616, 2.785, 4.035], [1.578, 8.331, 2.167], [0.233, 5.595, 8.487], [8.895, 4.212, 1.896], [6.622, 3.488, 6.998], [7.972, 10.286, 2.582], [5.973, 5.663, 0.531], [5.242, 8.319, 2.554], [9.819, 3.442, 4.081], [8.459, 0.746, 4.813], [8.309, 4.89, 8.748], [1.241, 3.225, 9.914], [5.849, 9.549, 9.3], [9.611, 8.116, 2.339], [9.798, 6.115, 3.861], [5.134, 4.465, 8.998], [6.224, 6.51, 7.286], [7.306, 6.46, 2.703], [10.417, 10.069, 0.677], [3.414, 10.72, 8.67], [0.782, 3.746, 1.756], [5.662, 7.407, 4.918], [4.913, 7.214, 9.376], [7.717, 0.157, 10.72], [6.852, 0.649, 7.229], [10.834, 9.835, 4.246], [2.297, 8.218, 9.04], [9.994, 3.762, 6.83], [10.031, 1.746, 10.868], [5.663, 3.046, 1.473], [3.209, 2.525, 2.36], [7.092, 8.747, 6.913], [3.643, 6.815, 1.301], [3.188, 6.109, 5.509], [0.688, 7.56, 4.906], [7.318, 8.389, 0.795], [3.604, 9.098, 0.209], [6.55, 2.657, 10.086], [3.23, 10.477, 2.531], [4.464, 3.608, 5.219], [4.747, 4.977, 3.006], [1.565, 9.871, 6.567], [5.271, 0.978, 2.872], [4.183, 8.539, 7.028], [10.253, 1.277, 2.626], [9.415, 10.209, 6.926], [1.534, 3.87, 5.048], [4.738, 0.686, 0.242], [8.325, 8.344, 9.276], [3.709, 0.674, 5.278], [3.208, 8.838, 4.475], [0.075, 1.337, 5.641], [2.675, 3.97, 7.546], [7.786, 1.691, 1.871], [8.974, 6.742, 6.806], [7.337, 5.219, 5.071], [2.021, 1.32, 0.426], [6.227, 10.443, 4.702], [3.511, 3.964, 0.219], [0.121, 7.337, 10.856], [2.255, 5.911, 9.797], [10.802, 8.225, 8.193], [8.337, 8.299, 4.598], [0.373, 0.838, 8.512]], "Ti": [[8.589, 4.938, 3.565], [6.582, 4.928, 8.095], [6.457, 1.555, 0.567], [5.487, 6.434, 2.154], [3.454, 7.223, 10.278], [9.304, 0.488, 1.062], [7.525, 10.455, 6.118], [9.174, 8.419, 7.69], [4.394, 10.547, 4.156], [5.227, 4.116, 10.819], [7.724, 8.492, 2.533], [7.092, 0.956, 3.489], [7.239, 7.106, 5.609], [3.395, 8.64, 1.998], [4.759, 3.124, 3.14]]}}, "structure_relaxed_by_dft": {"cubic_cell_side_angstrom": 10.879, "positions_angstrom": {"Al": [[1.674, 4.533, 8.833], [9.65, 5.286, 7.567], [10.047, 7.938, 4.132], [2.763, 9.368, 7.789], [0.734, 1.523, 10.043], [10.178, 3.056, 2.347], [6.237, 3.857, 5.343], [0.858, 7.14, 9.272], [3.414, 0.959, 1.488], [0.02, 3.169, 5.476], [0.189, 0.094, 6.968], [7.315, 9.363, 10.248], [2.044, 3.151, 0.734], [5.677, 8.158, 8.02], [2.953, 4.44, 5.881], [1.439, 9.085, 4.931], [10.138, 0.55, 4.233], [0.102, 8.519, 1.224], [4.375, 10.237, 10.007], [4.033, 7.591, 5.511]], "Ba": [[8.654, 2.062, 8.427], [1.656, 5.747, 3.199], [8.733, 6.09, 0.175], [4.422, 1.956, 7.599]], "O": [[6.631, 2.791, 4.019], [1.568, 8.328, 2.18], [0.232, 5.601, 8.487], [8.865, 4.194, 1.902], [6.622, 3.493, 6.99], [7.942, 10.278, 2.566], [6.005, 5.649, 0.531], [5.202, 8.306, 2.556], [9.814, 3.438, 4.081], [8.451, 0.732, 4.794], [8.31, 4.888, 8.74], [1.239, 3.226, 9.909], [5.84, 9.547, 9.294], [9.617, 8.123, 2.341], [9.783, 6.113, 3.852], [5.129, 4.462, 8.992], [6.221, 6.51, 7.277], [7.305, 6.482, 2.717], [10.413, 10.068, 0.662], [3.406, 10.721, 8.671], [0.771, 3.737, 1.75], [5.667, 7.433, 4.913], [4.94, 7.208, 9.381], [7.722, 0.143, 10.697], [6.836, 0.64, 7.206], [10.825, 9.821, 4.244], [2.305, 8.212, 9.024], [9.984, 3.768, 6.822], [10.013, 1.767, 10.856], [5.653, 3.015, 1.454], [3.208, 2.522, 2.348], [7.08, 8.738, 6.908], [3.645, 6.802, 1.293], [3.21, 6.107, 5.488], [0.677, 7.543, 4.927], [7.278, 8.364, 0.801], [3.592, 9.087, 0.203], [6.562, 2.661, 10.047], [3.239, 10.465, 2.53], [4.468, 3.607, 5.206], [4.791, 4.961, 2.989], [1.546, 9.857, 6.569], [5.243, 1.005, 2.93], [4.183, 8.535, 7.027], [10.229, 1.272, 2.621], [9.403, 10.205, 6.921], [1.539, 3.87, 5.037], [4.741, 0.672, 0.259], [8.306, 8.332, 9.272], [3.701, 0.668, 5.33], [3.192, 8.838, 4.487], [0.068, 1.338, 5.638], [2.684, 3.986, 7.541], [7.77, 1.683, 1.851], [8.963, 6.749, 6.81], [7.327, 5.221, 5.067], [2.02, 1.313, 0.415], [6.215, 10.424, 4.688], [3.517, 3.96, 0.216], [0.13, 7.33, 10.859], [2.259, 5.902, 9.791], [10.794, 8.227, 8.214], [8.337, 8.325, 4.607], [0.358, 0.834, 8.51]], "Ti": [[8.579, 4.922, 3.569], [6.577, 4.93, 8.096], [6.459, 1.556, 0.533], [5.491, 6.43, 2.138], [3.463, 7.207, 10.269], [9.296, 0.497, 1.043], [7.52, 10.434, 6.099], [9.174, 8.428, 7.697], [4.381, 10.554, 4.177], [5.234, 4.113, 10.812], [7.738, 8.475, 2.53], [7.089, 0.935, 3.476], [7.241, 7.108, 5.608], [3.39, 8.634, 1.993], [4.769, 3.098, 3.144]]}}, "run_times": ["melt and quench on the learned potential PET-MAD-S 1.6 (with VASP's single points, to correct its pressure), 6 runs (101 to 103 atoms): 3,807 to 7,439 s each on 4 vCPUs (AMD EPYC, Intel Xeon).", "r²SCAN+rVV10 relaxation in VASP, 6 runs (101 to 103 atoms): 362 to 1,923 s each on 16 vCPUs (AMD EPYC, Intel Xeon).", "r²SCAN response to a field in VASP, 4 runs (101 to 103 atoms): 904 to 2,877 s each on 16 vCPUs (AMD EPYC, Intel Xeon).", "r²SCAN+rVV10 force constants in VASP, 4 runs (101 to 103 atoms): 826 to 1,827 s each on 16 vCPUs (AMD EPYC).", "r²SCAN+rVV10 elastic constants in VASP, 6 runs (101 to 103 atoms): 1,004 to 1,620 s each on 16 vCPUs (AMD EPYC, Intel Xeon).", "HSE06 levels in VASP, 4 runs (101 to 103 atoms): 239 to 365 s each on 16 vCPUs (AMD EPYC).", "r²SCAN optical spectrum in VASP, 4 runs (101 to 103 atoms): 609 to 1,154 s each on 16 vCPUs (AMD EPYC, Intel Xeon)."]}